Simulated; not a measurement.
{"formula": "C5H10ClNO", "space_group": "P2_12_12_1", "property": "electric field gradients and quadrupole couplings", "method": {"name": "r²SCAN+rVV10", "program": "dft", "known_error": "In our tests on 74 crystals, 83 quadrupole couplings of various elements lay typically 10% from the measured ones, and within 25% four times in five, though small ones can be far off."}, "notes": ["The gradients are for atoms at rest. Vzz is the tensor's principal value of largest size. A coupling is the size of eQVzz/h, for the isotope's tabulated quadrupole moment Q (Stone, IAEA, INDC(NDS)-0833, 2021). A site's number counts its element's sites in the structure's order.", "Our tests had no ²H, and no ¹⁴N in a molecule. Where water or a CH₃, NH₃ or NH₄ group turns, a measured coupling is an average, and can be far smaller.", "The remaining notes are on the crystal's structure and ground state.", "In a crystal of molecules, the gap in r²SCAN+rVV10 was typically 35 to 45% narrower than by G₀W₀ in our tests."], "caution": "Some of these results are doubtful; see the notes after them.", "structure": {"cell": {"a": 6.072, "b": 8.881, "c": 12.12}, "sites": [["C", "4a", 0.0186, 0.0773, 0.0262], ["C", "4a", 0.0053, 0.0826, 0.6828], ["C", "4a", 0.1411, 0.9461, 0.6458], ["C", "4a", 0.1513, 0.8423, 0.1088], ["C", "4a", 0.167, 0.2154, 0.6797], ["H", "4a", -0.0008, 0.6523, 0.0957], ["H", "4a", 0.0344, 0.6722, 0.4229], ["H", "4a", 0.0698, 0.5664, 0.7365], ["H", "4a", 0.0537, 0.8735, 0.5879], ["H", "4a", 0.1049, 0.1209, 0.9538], ["H", "4a", 0.1226, 0.5111, 0.4999], ["H", "4a", 0.1275, 0.6028, 0.8759], ["H", "4a", 0.0986, 0.3186, 0.6452], ["H", "4a", 0.2054, 0.8792, 0.7144], ["H", "4a", 0.2378, 0.2424, 0.7603], ["O", "4a", 0.0112, 0.2652, 0.4297], ["N", "4a", 0.1711, 0.9858, 0.0887], ["Cl", "4a", 0.017, 0.461, 0.1386]], "relaxed_in": "r²SCAN+rVV10", "starting_structure": "a measured one from the Crystallography Open Database"}, "values": {"sites": {"C1": {"Vzz_1e21_V_per_m2": 3.68, "asymmetry": 0.13}, "C2": {"Vzz_1e21_V_per_m2": 1.38, "asymmetry": 0.83}, "C3": {"Vzz_1e21_V_per_m2": 3.59, "asymmetry": 0.21}, "C4": {"Vzz_1e21_V_per_m2": 3.36, "asymmetry": 0.87}, "C5": {"Vzz_1e21_V_per_m2": 1.3, "asymmetry": 0.4}, "H1": {"Vzz_1e21_V_per_m2": 1.65, "asymmetry": 0.2, "isotope": "2H", "quadrupole_coupling_size_MHz": 0.114, "highest_NQR_line_MHz": 0.091}, "H2": {"Vzz_1e21_V_per_m2": 2.66, "asymmetry": 0.09, "isotope": "2H", "quadrupole_coupling_size_MHz": 0.184, "highest_NQR_line_MHz": 0.142}, "H3": {"Vzz_1e21_V_per_m2": 2.76, "asymmetry": 0.04, "isotope": "2H", "quadrupole_coupling_size_MHz": 0.191, "highest_NQR_line_MHz": 0.145}, "H4": {"Vzz_1e21_V_per_m2": 2.7, "asymmetry": 0.06, "isotope": "2H", "quadrupole_coupling_size_MHz": 0.187, "highest_NQR_line_MHz": 0.143}, "H5": {"Vzz_1e21_V_per_m2": 2.7, "asymmetry": 0.06, "isotope": "2H", "quadrupole_coupling_size_MHz": 0.186, "highest_NQR_line_MHz": 0.143}, "H6": {"Vzz_1e21_V_per_m2": 2.74, "asymmetry": 0.06, "isotope": "2H", "quadrupole_coupling_size_MHz": 0.189, "highest_NQR_line_MHz": 0.145}, "H7": {"Vzz_1e21_V_per_m2": 2.76, "asymmetry": 0.04, "isotope": "2H", "quadrupole_coupling_size_MHz": 0.191, "highest_NQR_line_MHz": 0.145}, "H8": {"Vzz_1e21_V_per_m2": 2.79, "asymmetry": 0.03, "isotope": "2H", "quadrupole_coupling_size_MHz": 0.193, "highest_NQR_line_MHz": 0.146}, "H9": {"Vzz_1e21_V_per_m2": 2.66, "asymmetry": 0.07, "isotope": "2H", "quadrupole_coupling_size_MHz": 0.184, "highest_NQR_line_MHz": 0.141}, "H10": {"Vzz_1e21_V_per_m2": 2.73, "asymmetry": 0.04, "isotope": "2H", "quadrupole_coupling_size_MHz": 0.188, "highest_NQR_line_MHz": 0.143}, "O": {"Vzz_1e21_V_per_m2": 12.7, "asymmetry": 0.12, "isotope": "17O", "quadrupole_coupling_size_MHz": 7.87, "highest_NQR_line_MHz": 2.36}, "N": {"Vzz_1e21_V_per_m2": -5.75, "asymmetry": 0.06, "isotope": "14N", "quadrupole_coupling_size_MHz": 2.84, "highest_NQR_line_MHz": 2.17}, "Cl": {"Vzz_1e21_V_per_m2": 6.16, "asymmetry": 0.07, "Vzz_axis": "towards a neighbouring H", "isotope": "35Cl", "quadrupole_coupling_size_MHz": 12.2, "highest_NQR_line_MHz": 6.09}}}, "ground_state": {"method": "r²SCAN+rVV10", "program": "dft", "energy_above_hull_meV_per_atom": 140, "magnetic_order": "none"}, "notes_on_the_results": {"notes": ["Among the atoms of Cl, Vzz lies along 4 different directions.", "By Löwdin's projections, Cl's p orbital along the axis of Vzz holds 1.79 electrons, and the two across it 1.95 each on average. These counts move charge from anions to cations, so they compare only between sites with like neighbours, and to about 0.03 electron. In our tests an imbalance of under 0.2 electron followed the gradient poorly.", "Where the asymmetry is near 1, Vzz's sign and axis say little.", "The remaining notes are on the crystal's structure and ground state.", "Its volume ends 6% smaller than in the measured structure from which it began. The calculation leaves out thermal and zero-point expansion."]}, "run_times": {"this_property": ["r²SCAN+rVV10 single point with electric field gradients (72 atoms, 60 k-points): 33 s on 16 vCPUs (Intel Xeon).", "r²SCAN+rVV10 single point (72 atoms, 60 k-points): 33 s on 16 vCPUs (Intel Xeon).", "Together these used 18 vCPU-minutes."]}}